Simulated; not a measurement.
{"formula": "Sr2TmRuO6", "space_group": "P2_1/c", "property": "relaxed structure and formation energy", "method": {"name": "r²SCAN", "program": "our DFT code", "known_error": "On compounds of trivalent lanthanides with 4f in the core in our tests, it missed measured volumes by 1.5% and five formation enthalpies by 0.1 eV per atom on average. Its competing phases and elements may have used any of our builds. Put on one zero, their energies agreed within 0.13 meV per atom in nine of ten, but about one magnetic run in fifty ended in another state."}, "notes": ["A learned potential took the relaxation's first steps, and DFT finished it. No distortion of lower symmetry was looked for, except any that an order of spins or orbitals brings, so the crystal may be unstable against one.", "The hull is built from a list of measured and predicted phases of these elements, in the same method. Most of those were relaxed by a learned potential and then loosely by DFT, which in a few left the potential's cell as it was.", "A label such as O1 counts that element's sites, in the structure's order.", "Our list of phases has no other structure of this formula, so none was compared.", "Tm is calculated as trivalent, with its 4f electrons held in the core, so their moment and levels are left out. Its PAW file is pslibrary's, regenerated with an added f projector that was set by agreement with VASP.", "Holding 4f in the core leaves false steps in formation energy from one lanthanide to the next. In our tests against measurement, and relative to La₂O₃, the sesquioxides in plain r²SCAN are bound too weakly by 0.4 eV for each Pr, 0.25 for Nd and 0.1 for Sm, and too strongly by up to 0.1 for Tb to Er and 0.2 for Tm. Gd's and Lu's, with 4f in the valence, are 0.15 and 0.2 too weak on that scale. The steps are smaller in alloys. The energy above the hull mostly cancels these steps. A frozen 4f shell overstates the lanthanides' contraction. In our r²SCAN tests against measured cells, insulators' volumes were typically 2% too large with Pr or Nd and 1 to 2% too small with Dy to Tm, against 0.5% too large with Y, La or Lu. Tm's empty 4f level may really lie below the conduction band, and narrow the gap.", "The calculation leaves out spin–orbit coupling, which is strong on Ru, and can change or remove the moments, and with them the order and any gap.", "r²SCAN can choose the wrong magnetic order, or give one to a crystal that really has none."], "caution": "Some of these results are doubtful; see the notes after them.", "values": {"formation_energy_eV_per_atom": -2.783, "energy_above_hull_meV_per_atom": 0, "band_gap_eV": 1.05, "gap_is_direct": false, "least_direct_gap_eV": 1.24, "density_g_per_cm3": 6.71, "volume_Å3_per_atom": 13.4, "magnetic_order_without_4f_moments": "antiferromagnetic", "kind_of_order_is_decided_in_this_method": true, "net_moment_without_4f_moments_μB_per_formula_unit": 0.0, "dimensions_of_bonding": 3, "is_polar": false, "nearest_neighbours_Å": {"Ru–O": 1.95, "Tm–O": 2.18, "Sr–O": 2.54}, "neighbours": {"Sr": "10 O at 2.54 to 3.23 Å [2 more O at 3.34 to 3.37 Å]", "Tm": "6 O at 2.18 Å [TmO₆ octahedron]", "Ru": "6 O (4 at 1.95 and 2 at 1.96 Å) [RuO₆ octahedron]", "O1": "1 Ru at 1.95 Å, 1 Tm at 2.18 Å and 4 Sr (2 at 2.54 to 2.67 and 2 at 3.15 to 3.23 Å)", "O2": "1 Ru at 1.95 Å, 1 Tm at 2.18 Å and 3 Sr (1 at 2.56, 1 at 2.76 and 1 at 2.88 Å)", "O3": "1 Ru at 1.96 Å, 1 Tm at 2.18 Å and 3 Sr (1 at 2.56, 1 at 2.78 and 1 at 2.85 Å)"}, "shortest_distances_of_other_pairs_Å": {"Sr–Ru": 3.38, "Sr–Tm": 3.39}, "lowest_mixture_of_other_formulas": [{"formula": "Sr4Ru2O9", "space_group": "P321", "share_of_atoms": 0.75, "formation_energy_eV_per_atom": -2.319, "structure_is_from": "the Materials Project"}, {"formula": "Tm2O3", "space_group": "Ia-3", "share_of_atoms": 0.25, "formation_energy_eV_per_atom": -4.015, "structure_is_from": "the Materials Project"}], "energy_above_that_mixture_meV_per_atom": -40}, "structure": {"cell": {"a": 5.738, "b": 5.754, "c": 9.916, "beta": 125.09}, "sites": [["Sr", "4e", 0.2568, 0.0283, 0.7508], ["Tm", "2a", 0, 0, 0], ["Ru", "2d", 0.5, 0, 0.5], ["O", "4e", 0.1979, 0.0135, 0.2642], ["O", "4e", 0.2677, 0.7055, 0.0346], ["O", "4e", 0.3321, 0.2313, 0.0355]], "relaxed_in": "r²SCAN", "before_relaxation": {"source": "a calculated one from the Materials Project", "space_group": "P2_1/c", "cell": {"a": 5.796, "b": 5.818, "c": 10.024, "beta": 125.08}, "sites": [["Sr", "4e", 0.2567, 0.0293, 0.7509], ["Tm", "2a", 0, 0, 0], ["Ru", "2d", 0.5, 0, 0.5], ["O", "4e", 0.1959, 0.0146, 0.2634], ["O", "4e", 0.2657, 0.7042, 0.0353], ["O", "4e", 0.3339, 0.2284, 0.0358]]}}, "measured": ["The measured ordered moment of its Ru atoms is 1.5 μB, at 10 K, by neutron diffraction, on a powder (Doi et al., Journal of Materials Chemistry, 2003).", "The measured ordered moment of its Tm atoms is 1.4 μB, at 10 K, by neutron diffraction, on a powder (Doi et al., Journal of Materials Chemistry, 2003). The calculation holds the 4f electrons of Tm in the core, and so leaves out their moments. The order that was measured isn't listed here, so this moment says nothing for or against the calculated order.", "An ordered moment that is measured by neutrons includes the orbital part, and in an antiferromagnet is lowered by zero-point fluctuations of the spins, while a calculated one is the spin within a sphere."], "notes_on_the_results": {"notes": ["Through its 10 O, Sr shares faces with 2 Sr, 2 Tm and 2 Ru, edges with 4 Sr, 2 Tm and 2 Ru, and corners with 8 Sr. Through its 6 O, Tm shares faces with 4 Sr, edges with 4 Sr, and corners with 6 Ru. Through its 6 O, Ru shares faces with 4 Sr, edges with 4 Sr, and corners with 6 Tm.", "The formation energy is relative to fcc Sr (ferromagnetic in r²SCAN, unlike the real metal; the moments lower that metal by about 8 meV per Sr atom), hcp Tm (taken without spin, though weak 5d moments would lower that metal by about 25 meV per atom in r²SCAN with 4f frozen), hcp Ru and O₂ molecules.", "The relaxed crystal is itself among the listed phases, one from the Materials Project, and the Materials Project or the COD lists a sample in its space group.", "The band gap is indirect, from the zone-boundary point k = (0.5, 0.5, 0) to the zone-boundary point k = (0, 0, 0.5). The least direct gap lies at the zone-boundary point k = (0, 0, 0.5). Here k is in the reciprocal axes of the conventional cell.", "Without a U, the gap in r²SCAN of a compound with moments on an open d shell can be several times too narrow."]}, "run_times": {"relaxation_and_ground_state": ["The learned potential PET-OMat, first guess at the structure, which DFT may not use (20 atoms): 7 s on 4 vCPUs (AMD EPYC).", "Our DFT code, r²SCAN single point, 2 runs (20 atoms): 21 s (36 k-points, spin-polarised) and 24 s (72 k-points, light settings) on 4 vCPUs (AMD EPYC).", "Our DFT code, r²SCAN single point, 12 runs (spin-polarised): from 9 s (20 atoms, 72 k-points, light settings) to 56 s (40 atoms, 32 k-points, light settings) on 16 vCPUs (AMD EPYC), summing to 4.7 min.", "Our DFT code, r²SCAN relaxation (20 atoms, 72 k-points, spin-polarised, 4 steps): 14 s on 16 vCPUs (AMD EPYC).", "Our DFT code, r²SCAN single point with band energies, 2 runs (20 atoms, 150 k-points, spin-polarised): 34 s (bands at 29 k-points) and 51 s (bands at 147 k-points) on 16 vCPUs (AMD EPYC).", "Together these used 1.7 vCPU-hours."]}}